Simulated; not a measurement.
{"formula": "CuC10O2N2H8S2", "space_group": "P-1", "property": "relaxed structure and formation energy", "method": {"name": "r²SCAN+rVV10", "program": "dft", "known_error": "On molecular and organic crystals with hydrogen in our tests, none with a Hubbard U, it put 14 formation energies 0.1 eV per atom below their measured enthalpies, and made volumes 5% too small, on average. Its competing phases and elements may have used any of our builds. Put on one zero, their energies agreed within 0.13 meV per atom in nine of ten, but about one magnetic run in fifty ended in another state."}, "notes": ["The hull is built from a list of measured and predicted phases of these elements, in the same method. Most of those were relaxed by a learned potential and then loosely by DFT, which in a few left the potential's cell as it was.", "In our tests the cohesive energies of 22 transition metals missed by 0.4 eV per atom on average, and a compound carries its elements' errors in proportion.", "The formation energy leaves out zero-point energy, which matters with so much hydrogen.", "The cohesive energy is relative to free atoms, and not to free molecules.", "An organic compound can lie far above the hull and still keep, since its bonds change only over high barriers.", "A label such as H1 counts that element's sites, in the structure's order.", "The formation energy is relative to N₂ molecules, H₂ molecules, fcc Cu, graphite, O₂ molecules and orthorhombic S₈.", "Our list of phases has no other structure of this formula, so none was compared.", "r²SCAN binds monovalent Cu in oxides too weakly against divalent Cu and the metal, by about 0.1 eV for each Cu atom in our test against measurement. So it makes Cu₂O unstable against CuO and Cu, though the real one is stable.", "Without a U, the gap in r²SCAN+rVV10 of a compound with moments on an open d shell can be several times too narrow.", "r²SCAN+rVV10 can choose the wrong magnetic order, or give one to a crystal that really has none."], "caution": "Some of these results are doubtful; see the notes after them.", "structure": {"cell": {"a": 4.015, "b": 7.508, "c": 8.86, "alpha": 82.53, "beta": 87.98, "gamma": 86.46}, "sites": [["N", "2i", 0.3053, 0.7283, 0.8452], ["H", "2i", 0.0872, 0.3619, 0.4821], ["H", "2i", 0.2518, 0.0508, 0.4365], ["H", "2i", 0.2746, 0.4557, 0.9035], ["H", "2i", 0.3207, 0.6205, 0.3033], ["Cu", "1a", 0, 0, 0], ["C", "2i", 0.2588, 0.3384, 0.3888], ["C", "2i", 0.3503, 0.1643, 0.3649], ["C", "2i", 0.394, 0.5562, 0.8244], ["C", "2i", 0.3867, 0.481, 0.2916], ["C", "2i", 0.4273, 0.8723, 0.754], ["O", "2i", 0.0879, 0.7542, 0.9587], ["S", "2i", 0.3007, 0.0854, 0.7893]], "relaxed_in": "r²SCAN+rVV10", "before_relaxation": {"source": "a measured one from the Crystallography Open Database", "space_group": "P-1", "cell": {"a": 4.054, "b": 7.572, "c": 9.063, "alpha": 81.1, "beta": 86.19, "gamma": 85.2}, "sites": [["N", "2i", 0.3049, 0.731, 0.8456], ["H", "2i", 0.1116, 0.3574, 0.4674], ["H", "2i", 0.2517, 0.0665, 0.4267], ["H", "2i", 0.2982, 0.4628, 0.8905], ["H", "2i", 0.3344, 0.5982, 0.3044], ["Cu", "1a", 0, 0, 0], ["C", "2i", 0.2606, 0.3346, 0.3859], ["C", "2i", 0.3454, 0.1627, 0.362], ["C", "2i", 0.3904, 0.5584, 0.8246], ["C", "2i", 0.3941, 0.4779, 0.2897], ["C", "2i", 0.4313, 0.8747, 0.7563], ["O", "2i", 0.0855, 0.7551, 0.9613], ["S", "2i", 0.31, 0.0859, 0.7907]]}}, "values": {"formation_energy_eV_per_atom": -0.033, "energy_above_hull_meV_per_atom": 350, "cohesive_energy_eV_per_atom": 4.89, "band_gap_eV": 1.24, "gap_is_direct": false, "least_direct_gap_eV": 1.37, "density_g_per_cm3": 1.99, "volume_Å3_per_atom": 10.57, "magnetic_order": "ferromagnetic", "kind_of_order_is_decided_in_this_method": false, "net_moment_μB_per_formula_unit": 1.0, "dimensions_of_bonding": 0, "is_polar": false, "nearest_neighbours_Å": {"H–C": 1.08, "N–O": 1.33, "N–C": 1.35, "C–S": 1.71, "Cu–O": 1.94}, "neighbours": {"N": "1 O at 1.33 Å and 2 C at 1.35 and 1.37 Å", "H1, H2, H3 and H4": "1 C at 1.08 Å", "Cu": "2 O at 1.94 Å (180° apart) and 2 S at 2.23 Å [CuO₂S₂ square]", "C1, C2 and C4": "1 H at 1.08 Å and 2 C at 1.37 to 1.40 Å (C–C–C 119 to 121°)", "C3": "1 H at 1.08 Å, 1 N at 1.35 Å and 1 C at 1.37 Å (N–C–C 121°)", "C5": "1 N at 1.37 Å, 1 C at 1.40 Å (N–C–C 117°) and 1 S at 1.71 Å", "O": "1 N at 1.33 Å and 1 Cu at 1.94 Å (N–O–Cu 117°)", "S": "1 C at 1.71 Å and 1 Cu at 2.23 Å (C–S–Cu 96°)"}, "lowest_mixture_of_other_formulas": [{"formula": "C", "share_of_atoms": 0.4}, {"formula": "(NH4)2SO4", "space_group": "Pna2_1", "share_of_atoms": 0.3, "formation_energy_eV_per_atom": -0.92, "structure_is_from": "the Materials Project"}, {"formula": "(NH4)2S", "space_group": "Fm-3m", "share_of_atoms": 0.22, "formation_energy_eV_per_atom": -0.377, "structure_is_from": "OQMD"}, {"formula": "CuS", "space_group": "R-3m", "share_of_atoms": 0.08, "formation_energy_eV_per_atom": -0.291, "structure_is_from": "our own calculations"}], "energy_above_that_mixture_meV_per_atom": 350}, "measured": ["Measured at 150 K: a = 4.054 Å, b = 7.572 Å, c = 9.063 Å, α = 81.10°, β = 86.19° and γ = 85.20° (Bond et al., Acta Crystallographica C, 2001; COD 2012259). The relaxed volume is 3.4% smaller. In the measured cell, the relaxed fractional coordinates put every atom but H within 0.05 Å of its measured place, and every H within 0.18 Å. A measured place of H is often rough, above all where it was found with X-rays, which hardly see H and put it too near the atom that it is bonded to.", "Measured: volume 10.94 Å³/atom (150 K, diffraction)."], "notes_on_the_results": {"notes": ["DFT reaches this structure both by itself and after a learned potential has taken the relaxation's first steps. No distortion of lower symmetry was looked for, except any that an order of spins or orbitals brings, so the crystal may be unstable against one.", "Another state ties with parallel spins, which are shown by convention.", "The lowest orders that were compared lie within 1 meV per magnetic atom of each other, so in this method the crystal would order only below about 10 K, if at all, unless other pairs of spins couple more strongly.", "The strongest bonds, judged by their lengths, form separate CuC₁₀O₂N₂H₈S₂ groups, and the shortest contact between those is H–H at 2.21 Å. Between atoms other than H it is N–C at 3.23 Å.", "The CuS in the mixture lies 8 meV per atom below a measured form, which is in space group P6_3/mmc (COD 9009723).", "The magnetic order is undecided, since the lowest states are too close to rank with confidence.", "The gap depends on the order: in r²SCAN+rVV10 and on the same k-points, another state, with opposed spins and no net moment, has a gap that is 0.07 eV wider.", "The band gap runs from the top of the valence bands at the zone-boundary point k = (0, 0, 0.5) in the majority spin to the bottom of the conduction bands at the zone-boundary point k = (0.5, 0, 0) in the other. The least direct gap within one spin lies at the zone-boundary point k = (0.5, 0, 0). Here k is in the reciprocal axes of the conventional cell."]}, "run_times": {"relaxation_and_ground_state": ["The learned potential PET-MAD, first guess at the structure, which DFT may not use (25 atoms): 19 s on 4 vCPUs (AMD EPYC).", "r²SCAN+rVV10 single point, 16 runs (spin-polarised): from 5 s (25 atoms, 30 k-points, light settings) to 12 s (50 atoms, 18 k-points, light settings) on 16 vCPUs (AMD EPYC), summing to 2.1 min.", "r²SCAN+rVV10 single point (25 atoms, 24 k-points, light settings): 10 s on 4 vCPUs (AMD EPYC).", "r²SCAN+rVV10 relaxation, 5 runs (spin-polarised): from 18 s (25 atoms, 24 k-points, 8 steps) to 48 s (50 atoms, 80 k-points, 2 steps) on 16 vCPUs (AMD EPYC), summing to 2.2 min.", "r²SCAN+rVV10 single point with band energies, 3 runs (25 atoms, 160 k-points, spin-polarised): from 22 s (bands at 44 k-points) to 36 s (bands at 146 k-points) on 16 vCPUs (AMD EPYC), summing to 81 s.", "Together these used 94 vCPU-minutes."]}}